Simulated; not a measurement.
{"formula": "KMg2FeAlSi3O12", "space_group": "P1", "property": "band gap", "method": {"name": "HSE06, without phonons or spin–orbit coupling", "program": "dft", "known_error": "In our tests on 44 magnetic insulators of 3d metals, HSE06 missed the measured gap, mostly an edge of absorption, by 0.7 eV on average, and was usually too wide."}, "notes": ["Whether the gap is direct is judged in the zone of the magnetic cell, which is twice as large as the crystal's primitive cell and folds its bands.", "Excitations within a partly filled d shell can absorb light far below this gap.", "The remaining notes are on the crystal's structure and ground state.", "r²SCAN+U can choose the wrong magnetic order, or give one to a crystal that really has none."], "values": {"band_gap_eV": 2.98, "gap_type": "indirect", "least_direct_gap_eV": 3.02, "sizes_of_the_largest_moments_within_atomic_spheres_μB": {"Fe": 3.21, "O": 0.11}}, "structure": {"cell": {"a": 5.241, "b": 5.277, "c": 10.202, "alpha": 85.88, "beta": 81.14, "gamma": 60.61}, "sites": [["K", "1a", 0.0018, 0.0048, -0.0094], ["Mg", "1a", 0.1655, 0.6844, 0.4694], ["Mg", "1a", 0.8438, 0.3288, 0.4685], ["Fe", "1a", 0.4979, 0.0036, 0.4684], ["Al", "1a", 0.6015, 0.6791, 0.1967], ["Si", "1a", 0.2686, 0.3403, 0.1933], ["Si", "1a", 0.411, 0.3317, 0.7449], ["Si", "1a", 0.7463, 0.6674, 0.7451], ["O", "1a", 0.0609, 0.504, 0.8052], ["O", "1a", 0.1771, 0.0109, 0.5651], ["O", "1a", 0.2122, 0.3384, 0.359], ["O", "1a", 0.3724, 0.5741, 0.1407], ["O", "1a", 0.4631, 0.3343, 0.5847], ["O", "1a", 0.5124, 0.0227, 0.1362], ["O", "1a", 0.5411, 0.6791, 0.3723], ["O", "1a", 0.5589, 0.0003, 0.8031], ["O", "1a", 0.5649, 0.4965, 0.8032], ["O", "1a", 0.8053, 0.6655, 0.5858], ["O", "1a", 0.8205, 0.0044, 0.3841], ["O", "1a", 0.9623, 0.4309, 0.139]], "relaxed_in": "r²SCAN+U (U = 2.5 eV on Fe)", "starting_structure": "a calculated one from the Materials Project"}, "ground_state": {"method": "r²SCAN+U", "program": "dft", "energy_above_hull_meV_per_atom": 33, "band_gap_eV": 1.74, "magnetic_order": "antiferromagnetic"}, "run_times": {"this_property": ["HSE06 single point with band energies (40 atoms, 16 k-points, bands at 4 k-points, spin-polarised): 68 s on 16 vCPUs (AMD EPYC)."]}}